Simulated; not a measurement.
{"formula": "La5S8", "space_group": "I-4", "property": "Bader charges", "method": {"name": "r²SCAN+rVV10, with Bader's analysis of the density", "program": "our DFT code", "known_error": "In our tests on over 100 crystals, our DFT code's and VASP's mean charges of an element differed by 0.01 e in the median, and by about 0.3 e at most, in perchlorates, where our DFT code's match a calculation with all the electrons."}, "notes": ["Sites are numbered by element in the order of the structure's list, and are given only where an element's atoms differ by 0.05 e or more.", "A Bader charge is not an oxidation state: in a salt it's usually smaller, and in an alloy it also counts how the atoms share the space.", "Our own script averages the atoms' charges, and gives any maximum of the density on a bond between two like atoms of a non-metal or metalloid to those atoms.", "Electrons between the atoms, as in an electride, count as an atom's unless the density has a maximum there."], "caution": "The crystal's structure or ground state is in some doubt; see the notes after the results.", "values": {"mean_charges_e": {"La": 1.9, "S": -1.19}, "charges_of_unlike_sites_e": {"S1": -1.13, "S2": -1.25}, "mean_basin_volumes_Å3": {"La": 20.4, "S": 28.4}}, "structure": {"cell": {"a": 8.729, "c": 8.704}, "sites": [["La", "2a", 0, 0, 0], ["La", "8g", 0.132, 0.2535, 0.3843], ["S", "8g", 0.0699, 0.1599, 0.7017], ["S", "8g", 0.0811, 0.3183, 0.0635]], "relaxed_in": "r²SCAN+rVV10", "starting_structure": "a calculated one from the Materials Project"}, "ground_state": {"method": "r²SCAN+rVV10", "program": "our DFT code", "energy_above_hull_meV_per_atom": 117, "magnetic_order": "ferromagnetic", "kind_of_order_is_decided_in_this_method": false}, "notes_on_the_results": {"notes": ["The remaining notes are on the crystal's structure and ground state.", "Learned potentials relaxed some other structures of this formula and put them higher, and DFT didn't calculate them, so one may still be lower.", "The magnetic order is undecided, since the lowest states are too close to rank with confidence. DFT often gives a metal weak moments that the real one lacks, so this one's may not be real."]}, "run_times": {"this_property": ["Our DFT code, r²SCAN+rVV10 single point with Bader charges (13 atoms, 256 k-points, spin-polarised): 55 s on 16 vCPUs (Intel Xeon)."]}}